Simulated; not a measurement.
{"formula": "MoMn3N", "space_group": "Pm-3m", "property": "relaxed structure and formation energy", "method": {"name": "r²SCAN", "program": "dft", "known_error": "On magnetic metals in our tests, it missed measured formation enthalpies by 0.08 eV per atom and volumes by 2% on average. Its competing phases and elements may have used any of our builds. Put on one zero, their energies agreed within 0.13 meV per atom in nine of ten, but about one magnetic run in fifty ended in another state."}, "notes": ["A learned potential took the relaxation's first steps, and DFT finished it. No distortion of lower symmetry was looked for, except any that an order of spins or orbitals brings, so the crystal may be unstable against one.", "The hull is built from a list of measured and predicted phases of these elements, in the same method. Most of those were relaxed by a learned potential and then loosely by DFT, which in a few left the potential's cell as it was.", "In our tests the cohesive energies of 22 transition metals missed by 0.4 eV per atom on average, and a compound carries its elements' errors in proportion.", "The states at the Fermi level are averaged over about 0.1 eV.", "The formation energy is relative to bcc Mo, antiferromagnetic δ-Mn (lower in r²SCAN than its usual form) and N₂ molecules.", "Our list of phases has no other structure of this formula, so none was compared.", "r²SCAN can give a metal moments that are too large, or that the real one lacks, and can choose the wrong order."], "caution": "Some of these results are doubtful; see the notes after them.", "values": {"formation_energy_eV_per_atom": -0.107, "energy_above_hull_meV_per_atom": 196, "cohesive_energy_eV_per_atom": 4.13, "band_gap_eV": 0.0, "states_at_fermi_level_per_eV_per_atom": 0.49, "unenhanced_sommerfeld_coefficient_mJ_per_K2_per_mol_of_atoms": 1.15, "density_g_per_cm3": 7.55, "volume_Å3_per_atom": 12.09, "magnetic_order": "antiferromagnetic", "kind_of_order_is_decided_in_this_method": false, "net_moment_μB_per_formula_unit": 0.0, "dimensions_of_bonding": 3, "is_polar": false, "nearest_neighbours_Å": {"Mn–N": 1.96, "Mo–Mn": 2.77}, "neighbours": {"Mo": "12 Mn at 2.77 Å [cuboctahedron]", "Mn": "2 N at 1.96 Å (180° apart), 4 Mo at 2.77 Å and 8 Mn at 2.77 Å", "N": "6 Mn at 1.96 Å [NMn₆ octahedron]"}, "shortest_distances_of_other_pairs_Å": {"Mo–Mo": 3.92}, "lowest_mixture_of_other_formulas": [{"formula": "Mn4N", "space_group": "Pm-3m", "share_of_atoms": 0.6, "formation_energy_eV_per_atom": -0.31, "structure_is_from": "the Materials Project"}, {"formula": "Mn3N2", "space_group": "I4/mmm", "share_of_atoms": 0.2, "formation_energy_eV_per_atom": -0.585, "structure_is_from": "the Materials Project"}, {"formula": "Mo", "share_of_atoms": 0.2}], "energy_above_that_mixture_meV_per_atom": 196}, "structure": {"cell": {"a": 3.924}, "sites": [["Mo", "1a", 0, 0, 0], ["Mn", "3c", 0, 0.5, 0.5], ["N", "1b", 0.5, 0.5, 0.5]], "relaxed_in": "r²SCAN", "before_relaxation": {"source": "a calculated one from the Alexandria database", "space_group": "Pm-3m", "cell": {"a": 3.777}, "sites": [["Mo", "1a", 0, 0, 0], ["Mn", "3c", 0, 0.5, 0.5], ["N", "1b", 0.5, 0.5, 0.5]]}}, "notes_on_the_results": {"notes": ["The magnetic order is undecided, since the lowest states are too close to rank with confidence.", "In its magnetic order, a distortion strains the crystal by up to 1.0% and shifts atoms by up to 0.02 Å, which is averaged out in the structure that is given. Before that averaging, 2/3 of Mn has 2 N at 1.97 Å and 1/3 has 2 N at 1.93 and 1.95 Å."]}, "run_times": {"relaxation_and_ground_state": ["The learned potential PET-OMat, first guess at the structure, which DFT may not use (5 atoms): 16 s on 4 vCPUs (AMD EPYC).", "r²SCAN single point, 26 runs: from 5 s (5 atoms, 686 k-points, light settings) to 44 s (10 atoms, 432 k-points, spin-polarised, light settings) on 4 vCPUs (Intel Xeon), summing to 9.1 min.", "r²SCAN single point, 3 runs (10 atoms, spin-polarised): from 11 s (9×9×9 k-mesh) to 22 s (810 k-points) on 16 vCPUs (Intel Xeon), summing to 50 s.", "r²SCAN relaxation, 4 runs (5 atoms, 686 k-points, spin-polarised): from 15 s (6 steps) to 25 s (7 steps) on 4 vCPUs (Intel Xeon), summing to 77 s.", "r²SCAN relaxation, 6 runs (spin-polarised): from 9 s (5 atoms, 1,458 k-points, 4 steps) to 42 s (10 atoms, 350 k-points, 14 steps) on 16 vCPUs (Intel Xeon), summing to 2.3 min.", "r²SCAN single point, 6 runs (5 atoms, spin-polarised, light settings): from 15 s (9×9×9 k-mesh) to 22 s (686 k-points) on 4 vCPUs (Intel Xeon), summing to 1.9 min.", "r²SCAN single point with band energies (10 atoms, 810 k-points, bands at 186 k-points, spin-polarised): 31 s on 16 vCPUs (Intel Xeon).", "Together these used 1.8 vCPU-hours."]}}